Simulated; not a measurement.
{"formula": "Y5In3S", "space_group": "P6_3/mcm", "property": "electric field gradients and quadrupole couplings", "method": {"name": "r²SCAN", "program": "dft", "known_error": "In our tests on 74 crystals, none a known magnet or with a U, 83 quadrupole couplings lay typically 10% from the measured ones, but small ones can be far off, and in four salts with nearly degenerate d orbitals Fe's Mössbauer splittings were mostly 1.6 to 3 times too large."}, "notes": ["The gradients are for atoms at rest. Vzz is the tensor's principal value of largest size. A coupling is the size of eQVzz/h, for the isotope's tabulated quadrupole moment Q (Stone, IAEA, INDC(NDS)-0833, 2021). A site's number counts its element's sites in the structure's order.", "Spin–orbit coupling is left out, which can move the gradients at and beside In. In our tests it moved some heavy elements' by next to nothing, and Bi's in Bi₂Se₃ by over half.", "The gradients are those of the magnetic state, whose order, uneven filling of the orbitals or slight distortion can give a site a gradient or an asymmetry that the structure's symmetry forbids. Where it makes a site's atoms differ, the largest is given. An NQR line leaves out the hyperfine field of that order, which would split it."], "caution": "Some of these results are doubtful; see the notes after them.", "values": {"sites": {"Y1": {"Vzz_1e21_V_per_m2": -1.39, "asymmetry": 0.0}, "Y2": {"Vzz_1e21_V_per_m2": 5.59, "asymmetry": 0.16}, "In": {"Vzz_1e21_V_per_m2": 15.3, "asymmetry": 0.31, "Vzz_axis": "along c", "isotope": "115In", "quadrupole_coupling_size_MHz": 286, "highest_NQR_line_MHz": 47.4}, "S": {"Vzz_1e21_V_per_m2": -1.68, "asymmetry": 0.0, "isotope": "33S", "quadrupole_coupling_size_MHz": 2.82, "highest_NQR_line_MHz": 1.41}}}, "structure": {"cell": {"a": 9.137, "c": 6.677}, "sites": [["Y", "4d", "1/3", "2/3", 0], ["Y", "6g", 0.2421, 0, 0.25], ["In", "6g", 0.5955, 0, 0.25], ["S", "2b", 0, 0, 0]], "relaxed_in": "r²SCAN", "starting_structure": "a guess, made by putting other elements into another crystal's structure, and relaxing or resizing it with learned potentials"}, "ground_state": {"method": "r²SCAN", "program": "dft", "energy_above_hull_meV_per_atom": 0, "magnetic_order": "ferromagnetic", "kind_of_order_is_decided_in_this_method": false}, "notes_on_the_results": {"notes": ["By Löwdin's projections, In's p orbital along the axis of Vzz holds 0.76 electrons, and the two across it 0.97 each on average. These counts move charge from anions to cations, so they compare only between sites with like neighbours, and to about 0.03 electron. In our tests such counts followed large changes of a gradient, but not always those of about 10%.", "At Y1, Y2 and S, a coarser mesh of k-points may change the gradient by up to a quarter, or by 0.04 × 10²¹ V/m² where it is small.", "The remaining notes are on the crystal's structure and ground state.", "The magnetic order is undecided, since the lowest states are too close to rank with confidence. DFT often gives a metal weak moments that the real one lacks, so this one's may not be real."]}, "run_times": {"this_property": ["r²SCAN single point with electric field gradients, 2 runs (18 atoms, spin-polarised): 50 s (288 k-points) and 79 s (490 k-points) on 16 vCPUs (AMD EPYC).", "r²SCAN single point (18 atoms, 288 k-points, spin-polarised): 74 s on 16 vCPUs (AMD EPYC).", "Together these used 54 vCPU-minutes."]}}